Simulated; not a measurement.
{"formula": "Ba4SrSn5O15", "space_group": "P4/mmm", "property": "surface energy and band edges", "of": {"face": "(1 0 1)", "terminations": ["half a plane of O, with SrSnO at 0.39 Å beneath it as cut", "half a plane of O, with BaSnO at 0.40 Å, 2 O at 0.81 Å, BaSnO at 1.22 Å, 2 O at 1.61 Å, BaSnO at 2.01 Å, 2 O at 2.42 Å and BaSnO at 2.82 Å beneath it as cut"]}, "method": {"name": "r²SCAN on a slab", "program": "dft"}, "notes": ["The cut leaves half of one plane on each side, and a face that ends in a whole plane can have very different values.", "The slab's two sides differ, so its energy and stress are their means, and any pair of numbers is in the order of the terminations.", "The slab is bare and stoichiometric. A learned potential (PET-OMat) chose its cut.", "The values leave out spin–orbit coupling.", "The remaining notes are on the crystal's structure and ground state.", "The gap of an oxide of Zn, Cd, In or tetravalent Sn in r²SCAN is often half the real one."], "caution": "Some of these results are doubtful; see the notes after them.", "values": {"mean_surface_energy_J_per_m2": null, "ionisation_energy_eV": null, "electron_affinity_eV": null}, "structure": {"cell": {"a": 4.117, "c": 20.585}, "sites": [["Ba", "2g", 0, 0, 0.1979], ["Ba", "2g", 0, 0, 0.3994], ["Sr", "1a", 0, 0, 0], ["Sn", "1d", 0.5, 0.5, 0.5], ["Sn", "2h", 0.5, 0.5, 0.098], ["Sn", "2h", 0.5, 0.5, 0.2989], ["O", "1c", 0.5, 0.5, 0], ["O", "2e", 0, 0.5, 0.5], ["O", "2h", 0.5, 0.5, 0.1985], ["O", "2h", 0.5, 0.5, 0.3995], ["O", "4i", 0, 0.5, 0.0963], ["O", "4i", 0, 0.5, 0.2988]], "relaxed_in": "r²SCAN", "starting_structure": "a calculated one from the Materials Project", "slab": {"atoms": 125, "thickness_A": 20.2, "surface_cell": {"a": 4.12, "b": 20.99, "gamma": 90.0}}}, "ground_state": {"method": "r²SCAN", "program": "dft", "energy_above_hull_meV_per_atom": 7, "magnetic_order": "none"}, "notes_on_the_results": {"notes": ["As cut, the slab has an electric field inside, from a polar cut or from charge that passes between its sides, and it wasn't relaxed. Another termination of this face needn't have one. Such a field tilts a slab's levels, and makes its energy depend on its thickness. So its figures are unreliable, and none is given as a value.", "The cut breaks 20.8 Ba–O (2.91 to 2.93 Å), 6.9 Sn–O (2.06 to 2.07 Å) and 4.6 Sr–O (2.86 to 2.91 Å) bonds per nm², for the two new faces together."], "on_the_method": {"known_error": "None applies, since it gives no value."}}, "run_times": {"this_property": ["The learned potential PET-OMat, first guess at the structure, which DFT may not use (25 atoms): 13 s on 4 vCPUs (AMD EPYC).", "The learned potential PET-OMat, screening and relaxations of candidate slabs, 5 runs: from 40 s (at most 128 atoms, 1 face) to 6.3 min (at most 128 atoms, 12 faces) on 16 vCPUs, summing to 12 min.", "r²SCAN single point, 23 runs: from 21 s (50 atoms, 25 k-points, cell with vacuum) to 14 min (125 atoms, 42 k-points, cell with vacuum) on 16 vCPUs (Intel Xeon), summing to 1.7 h.", "r²SCAN single point, 12 runs: from 16 s (25 atoms, 30 k-points) to 5.6 min (25 atoms, 714 k-points) on 4 vCPUs, summing to 15 min.", "r²SCAN relaxation in a fixed cell, 3 runs (cell with vacuum): from 16 s (25 atoms, 16 k-points, 5 steps) to 2.2 min (75 atoms, 4 k-points, 6 steps) on 4 vCPUs (Intel Xeon), summing to 3.1 min.", "r²SCAN relaxation in a fixed cell, 9 runs (cell with vacuum): from 40 s (50 atoms, 36 k-points, 4 steps) to 13 min (125 atoms, 18 k-points, 8 steps) on 16 vCPUs (Intel Xeon), summing to 42 min.", "r²SCAN single point with band energies, 3 runs (cell with vacuum): from 63 s (50 atoms, 49 k-points, bands at 23 k-points) to 6.7 min (125 atoms, 14 k-points, bands at 15 k-points) on 16 vCPUs (Intel Xeon), summing to 8.9 min.", "r²SCAN single point with band energies, 2 runs (25 atoms, bands at 1 k-point): 14 s (25 k-points) and 18 s (36 k-points) on 4 vCPUs (Intel Xeon).", "HSE06 single point with band energies (25 atoms, 36 k-points, bands at 1 k-point): 20 s on 16 vCPUs (AMD EPYC).", "HSE06 single point, 4 runs (cell with vacuum): from 43 s (25 atoms, 16 k-points) to 6.2 min (75 atoms, 5 k-points) on 16 vCPUs (Intel Xeon), summing to 13 min.", "Together these used 49 vCPU-hours.", "These runs were for 8 cuts of its faces together."]}}